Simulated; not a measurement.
{"title": "Diffusion of Hf through Ru₂Al₃, by Al vacancies", "series": ["Guests in Ru₂Al₃, on the Al site", "Hf in intermetallic compounds, on a host atom's site"], "method": "Plane-wave PAW DFT in our DFT code, in a neutral periodic cell of the ideal crystal, of fixed size, at 0 K, with no zero-point energy or spin–orbit coupling. The learned potential PET-MAD-S 1.6 proposed starting structures, and gives none of the values. r²SCAN relaxed them with quicker settings: a 2×2×2 k-mesh, a smearing of 0.2 eV, coarser grids, larger cores for a host's late metals, and plane waves that fade out around 390 eV. r²SCAN's energies are single points at those structures, on a 5×5×5 mesh (interpolated from a coarser one) with that cutoff at 450 eV and a search for lower electronic and magnetic states, and are extrapolated from a smearing of 0.1 eV to none. PBEsol, RPBE and optB86b-vdW gave single points on the coarse mesh, with spin only where r²SCAN has moments and with those structures stretched to each one's own lattice, and take r²SCAN's correction for the mesh.", "search": "The potential found 21 forms and tried 78 paths between them. r²SCAN then made 24 relaxations, screened the saddles that could matter by single points, and made 4 climbing-image elastic bands, from bent starts. No saddle's vibrations were calculated. The search allows one vacancy, within 5.0 Å of the guest, and at most one host atom on a wrong site, so it leaves out clusters of vacancies. This is diffusion through the perfect lattice, while in a real film grain boundaries are often much faster.", "definitions": "The migration barrier is the highest saddle of the lowest path found on which the guest can travel without end, over the defect's lowest form. The pair has to travel as a whole, so the vacancy must also get round the guest, or leave it and come back. A binding energy is positive where the two attract. The activation energies are the highest saddle over the lone guest on its site, with and without the cost of making the vacancy, and hold at low temperature while few guests are paired. But where a vacancy costs less than the binding energy, most guests on these sites are paired in equilibrium, so the one with equilibrium vacancies counts from the pair, and equals the migration barrier. Clusters aren't allowed for. A guest that prefers another sort of site has to pay that difference too. A removed host atom goes to a reservoir at either of two limits. Each is where the host meets that pure element (hexagonal close-packed Ru; face-centred cubic Al) or, if that comes first, where the other element's vacancies cost nothing. Each method has its own limits, which are named as in r²SCAN. These are outer bounds, which ignore antisites, the host's other compounds and any that the guest would form. A relaxation volume is by how much the defect would swell the crystal at a fixed shape (which the bulk modulus also assumes), and directions are on the conventional cell's three axes.", "known_errors": "Against measurements, the main method's activation energies with equilibrium vacancies, taken at a pure element's chemical potential or midway between the two and not at these records' narrower limits, were 51% off on average (2.25 eV, and at worst 101% too high, for Mo in MoSi₂) for 10 cases in TiC, ZrC, NbC, NiAl, MoSi₂, TiSi₂, CoSi₂ and TiN, and 9 were too high. That misses our mark for the values. The other functionals erred alike. The cell's size and the search's limits explain a part. The rest, which wasn't tested, is probably that real samples are off stoichiometry, and diffuse by clusters of defects or along boundaries. So diffusion in a real film may be many decades faster. The barrier wasn't checked apart from the other terms. In tests, a final mesh 1.6 times as dense moved 9 barriers by 0.01 eV on average (0.4% of their size, and 0.03 eV at most), and 21 vacancies' formation energies by 0.03 eV on average (1.4% of their size, and 0.13 eV at most). Cells of twice the size moved 14 barriers by 0.09 eV on average (3.0% of their size, and 0.39 eV at most), and 12 vacancies' formation energies by 0.07 eV on average (2.3% of their size, and 0.29 eV at most). VASP in our DFT code's place moved 7 barriers by 0.01 eV on average (0.3% of their size, and 0.02 eV at most), and 4 vacancies' formation energies by 0.01 eV on average (0.3% of their size, and 0.02 eV at most). The search can miss a lower path or form. Of 53 routes that a test searched again, twice as hard and with other potentials, 4 ended with a saddle or a resting form over 0.1 eV lower, and 2 with one that much higher, by up to 23% of the barrier. Binding energies are less sure in proportion. The denser mesh moved 7 of them by 0.03 eV on average (9% of their size, and 0.06 eV at most), and the larger cells moved 10 by 0.04 eV (10%, and 0.14 eV at most).", "doubts": ["Some of these results are doubtful; see the notes after them."], "host": {"name": "Ru₂Al₃", "structure": "Os₂Al₃ type", "space_group": "I4/mmm (139)", "r²SCAN lattice constants, Å": [3.077, 3.077, 14.287], "r²SCAN bulk modulus, GPa": 194, "supercell": "125 sites, at least 13.01 Å from their images", "formation energy, eV per atom": {"r²SCAN": -0.77, "PBEsol": -0.67, "RPBE": -0.67, "optB86b-vdW": -0.67}, "r²SCAN mean Bader charges, e": {"Ru": -2.96, "Al": 1.98}, "r²SCAN chemical potentials, in eV from the pure elements'": {"Ru-rich": {"Ru": 0.0, "Al": -1.28}, "Al-rich": {"Ru": -1.91, "Al": 0.0}}}, "values": {"migration barrier, eV": {"r²SCAN": 1.51, "PBEsol": 1.36, "RPBE": 1.3, "optB86b-vdW": 1.34}, "vacancy's formation energy, eV": {"against pure Al": {"r²SCAN": 3.28, "PBEsol": 3.15, "RPBE": 2.89, "optB86b-vdW": 2.98}, "Ru-rich": {"r²SCAN": 2.0, "PBEsol": 2.03, "RPBE": 1.77, "optB86b-vdW": 1.87}, "Al-rich": {"r²SCAN": 3.28, "PBEsol": 3.15, "RPBE": 2.89, "optB86b-vdW": 2.98}}, "activation energy with equilibrium vacancies, eV": {"Ru-rich": {"r²SCAN": 3.5, "PBEsol": 3.38, "RPBE": 3.06, "optB86b-vdW": 3.2}, "Al-rich": {"r²SCAN": 4.78, "PBEsol": 4.5, "RPBE": 4.18, "optB86b-vdW": 4.31}}, "binding energy of the lowest pair, eV": {"r²SCAN": 0.0, "PBEsol": 0.01, "RPBE": 0.01, "optB86b-vdW": 0.01}, "activation energy at a fixed concentration of vacancies, eV": {"r²SCAN": 1.5, "PBEsol": 1.35, "RPBE": 1.29, "optB86b-vdW": 1.33}, "the path's highest hop that moves the guest": {"in which": "the guest moves 2.26 Å", "its top over the lowest pair, eV": {"r²SCAN": 1.05, "PBEsol": 0.98, "RPBE": 0.95, "optB86b-vdW": 1.0}}, "directions": "That barrier is for travel within the (0 0 1) plane or any equivalent. A vacancy that goes further than 5.0 Å from the guest wasn't tried, and might open more directions at that barrier.", "migration barrier in all three dimensions (an upper bound), eV": {"r²SCAN": 3.95, "PBEsol": 3.84, "RPBE": 3.51, "optB86b-vdW": 3.68}, "agreement": "r²SCAN, PBEsol, RPBE and optB86b-vdW put the migration barrier from 1.30 to 1.51 eV, a spread of 14% of r²SCAN's value."}, "rates": {"about": "Each is log₁₀ of a rate in s⁻¹, as ν exp(−E/kT) with that functional's energy. ν is 6.2 THz, the frequency in a sine-shaped well of the limiting hop's r²SCAN height, length and mass. That leaves out the entropy and the number of equivalent hops, which can add two or more decades, and an error of 0.1 eV is 0.75 decades at 400 °C.", "one pair's passages over the highest saddle": {"100 °C": {"r²SCAN": -7.5, "PBEsol": -5.6, "RPBE": -4.7, "optB86b-vdW": -5.3}, "400 °C": {"r²SCAN": 1.5, "PBEsol": 2.6, "RPBE": 3.1, "optB86b-vdW": 2.8}, "800 °C": {"r²SCAN": 5.7, "PBEsol": 6.4, "RPBE": 6.7, "optB86b-vdW": 6.5}}}, "the lowest form, in r²SCAN": {"form": "The guest is on a site of Al, 0.12 Å from its centre. Empty site: Al (2.7 Å from the guest).", "guest's nearest atoms' distances, Å": {"Ru": [2.65, 2.65, 2.65, 2.65, 2.77, 2.77, 2.77, 2.77], "Al": [2.92, 3.08, 3.08, 3.08, 3.08]}, "guest's Bader charge, e": 1.6, "guest's Bader volume, Å³": 12.2, "guest's moment, μB": 0.0, "relaxation volume, Å³": 1.7, "atoms around the guest (x y z from it, Å)": "Ru -1.59 -1.59 1.42; Ru 1.59 -1.59 1.42; Ru 1.59 1.59 1.42; Ru -1.59 1.59 1.42; Ru 1.56 1.56 -1.66; Ru 1.56 -1.56 -1.66; Ru -1.56 1.56 -1.66; Ru -1.56 -1.56 -1.66; Al 0.00 0.00 -2.92; Al 0.00 -3.08 -0.11; Al -3.08 0.00 -0.11; Al 0.00 3.08 -0.11; Al 3.08 0.00 -0.11"}, "the highest saddle, in r²SCAN": {"on a hop in which": "an atom of Al moves 2.53 Å", "that atom's nearest atoms' distances, Å": {"Ru": [2.43, 2.49, 2.95, 3.04, 3.13], "Al": [2.52, 2.54, 2.67], "Hf": [2.71]}, "guest's nearest atoms' distances, Å": {"Ru": [2.57, 2.59, 2.59, 2.65, 2.74], "Al": [2.71, 2.76, 2.76, 2.82, 2.87, 3.0, 3.03, 3.07]}, "guest's Bader charge, e": 1.35, "guest's Bader volume, Å³": 12.6, "guest's moment, μB": 0.0, "relaxation volume, Å³": 2.6, "atoms around the guest (x y z from it, Å)": "Ru -1.52 -1.57 1.36; Ru 1.65 1.53 1.28; Ru -1.53 1.59 1.36; Ru 1.61 -1.54 1.42; Al 2.44 -0.85 -0.83; Ru 0.10 -0.01 -2.74; Al -1.56 -1.61 -1.62; Al -1.55 1.62 -1.62; Al 1.70 1.60 -1.58; Al 0.05 0.03 2.87; Al 0.14 -2.99 -0.01; Al -3.03 0.01 0.05; Al 0.07 3.07 0.04"}, "path": {"about": "Energies here are r²SCAN's with the quicker settings, over form A, which is the lowest with the final ones. These hops can be repeated without end, and each round advances the guest by 1.54 Å along [1 0 0] on average.", "forms": {"A": {"energy, eV": 0.0, "form": "The guest is on a site of Al, 0.12 Å from its centre. Empty site: Al (2.7 Å from the guest)."}, "B": {"energy, eV": 0.19, "form": "The guest is on a site of Al, 0.22 Å from its centre. Empty site: Al (2.5 Å from the guest)."}, "C": {"energy, eV": 0.66, "form": "The guest is on a site of Al, 0.02 Å from its centre. Empty site: Al (3.1 Å from the guest)."}}, "hops": [{"from": "B", "to": "C", "in which": "an atom of Al moves 2.53 Å", "top, eV": 1.55}, {"from": "C", "to": "B", "in which": "an atom of Al moves 2.53 Å", "top, eV": 1.55}, {"from": "B", "to": "B", "in which": "the guest moves 2.26 Å", "top, eV": 1.12}]}, "notes_on_the_results": {"doubts": ["With the quicker settings r²SCAN also found a structure 0.15 eV under the lowest pair, in which the defect has come apart or disordered the host. It isn't counted.", "A host atom's hop limits the path, and atoms can take wrong sites well under its top. Cycles with two host atoms on wrong sites weren't tried, so the barrier is an upper bound."]}, "run_times": ["r²SCAN relaxation of the perfect supercell, in our DFT code (125 atoms): 48 s on 16 vCPUs (AMD EPYC).", "r²SCAN single points at the full cutoff, on the fine mesh with a search for lower electronic states, and on the coarse mesh, in our DFT code, 8 runs (124 to 125 atoms): 29 to 35 s each on one H100.", "single points in PBEsol, RPBE, optB86b-vdW, in our DFT code, 4 runs (124 to 125 atoms): 9 to 24 s each on one H100.", "relaxations of a reference crystal or molecule in each functional, in our DFT code, 8 runs (1 to 5 atoms): 5 to 53 s each on 8 vCPUs (AMD EPYC).", "a search for forms and paths with the learned potential PET-MAD-S 1.6, which only proposes structures (124 atoms): 702 s on 8 vCPUs (Intel Xeon).", "a stretch of the search for the lowest path, which is many r²SCAN relaxations and elastic bands, in our DFT code (124 atoms): 106 s on one H100.", "a search for single sites' forms with the learned potential PET-MAD-S 1.6, which only proposes structures, 2 runs (124 to 125 atoms): 167 to 643 s each on 4 vCPUs (AMD EPYC).", "r²SCAN relaxations of one site, in our DFT code, 2 runs (124 to 125 atoms): 107 to 258 s each on 8 vCPUs (AMD EPYC, AMD EPYC 9755)."]}